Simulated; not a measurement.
{"property": "hyperfine couplings of a paramagnetic defect, as ESR and ENDOR would see them", "host": "wurtzite AlN", "formula": "AlN", "defect": "Ca on a site of Al next to Zn on a site of Al", "symbol": "Ca_Al–Zn_Al", "charge": 0, "spin_S": "1", "method": "Every coupling is calculated by DFT, and not measured, in the plane-wave PAW program VASP 6.6.1 (a patched build), with the tensors as in Szász, Hornos, Marsman and Gali (Phys. Rev. B 88, 075202). Each is under its method's name: the screened hybrid HSE06; DD-PBE0, an unscreened hybrid with a share of 1/ε∞ = 0.236 of exact exchange (with ε∞ from r²SCAN in our DFT code); the meta-GGA r²SCAN; or the GGA PBEsol. With less exact exchange a trapped carrier tends to spread further. The cell has 160 sites, on r²SCAN's lattice from our DFT code, with the Γ point alone, a cutoff of 400 eV and the PAW files Al_GW, Ca_sv_GW, N and Zn_GW. The starting structure and the spin came from an earlier search over sites, shapes and spins, in r²SCAN and HSE06 in our DFT code. HSE06 relaxed it at that spin, aiming at forces under 0.05 eV/Å. Each method was then made self-consistent at that one structure and spin, from HSE06's orbitals. To show the one k-point's error, which is probably smaller in the hybrids, PBEsol was also run on a 2×2×2 Monkhorst–Pack mesh. The contact term includes VASP's perturbative term for the core's polarisation at N, which VASP finds with a GGA's potential in every method. It leaves out the frozen core's polarisation at Al, Ca and Zn. No zero-field splitting is given, since this method can't give one for spins on heavier atoms or on separate anions. The calculation is scalar-relativistic, with no spin–orbit coupling, and so has no g shift and no orbital term. It has no vibrations either. Nuclear spins, moments and abundances are from EasySpin's table, after Stone (IAEA INDC(NDS)-0658 and 0650). For Zn the quadrupole moment is from Stone's later table (INDC(NDS)-0833).", "lab_check": "For nuclei other than transition-metal guests' own, the method passed its check against 73 measured couplings of 45 centres: HSE06's median error in a coupling's size was 7%, with 65 within 30%. DD-PBE0's was 7%, r²SCAN's 10% and PBEsol's 19%. HSE06's median error in 16 measured quadrupole couplings' sizes was 8%, and 58 of 71 centres had the point group of their source's model. Signs weren't checked, and many of the measured values were read from abstracts or from others' tables. Another 8 measured centres have no finished calculation.", "known_error": "In tests in HSE06 on a few centres, the largest coupling of the atom with the most spin changed by up to 7% in a cell twice as large (5 centres, in SiC, AlN, Si₃N₄ and HfO₂), by up to 3% with a higher cutoff and finer grids (9 centres), and by under 1% when relaxed further (10). In the first two of those tests, weaker couplings changed by up to 11% and 6%. All of those were at the Γ point. For five more centres in smaller cells of InGaZnO₄, In₂O₃ and ZnO, three of them at a mean-value point, the higher cutoff and finer grids changed none by over 4%. In narrower gaps the spin reaches further, and the errors are larger: for Se⁺ in Si, in PBEsol, 512 sites on a mesh changed the nearest Si's coupling by about 20%, and a weaker one by over a factor of two. Each PAW file was tested on a few small radicals or free ions, against all-electron X2C in PySCF in the same functional, with the coupling's operator by our own code. Each isotope below has VASP's error in a for the worst test with s-like spin, and for the worst with pure p or d spin, whose a comes from polarisation alone, where there was such a test. Those errors are percentages of the all-electron HSE06 value, and a positive one lies on the side away from zero. With p or d spin, much of r²SCAN's and PBEsol's difference from HSE06 in a is this error in the core's treatment, so b and the atoms' spins compare the functionals more fairly. The field gradients weren't tested in that way. Quadrupole couplings of B, Zn, Ga, Ge and In may be somewhat off. Searching 61 defects again, with three times the random moves, found a lower state at 7 of their 183 stable charges (4%).", "definitions": "Couplings are for H = S·A·I, with the state's whole spin S, and include the sign of the isotope's magnetic moment. The isotropic part a is the contact term. The axial part b is half of the dipolar principal value of largest size, so an axial tensor has a + 2b along its axis and a − b across it. At g = 2, 28.0 MHz splits a line by 1 mT. Vzz is the electric field gradient's principal value of largest size, and η is |Vxx − Vyy|/|Vzz|. In the methods other than HSE06, b and Vzz are from the principal values whose axes lie nearest to HSE06's. An atom's spin is the net spin, in electrons, of all the space that is nearer to it than to any other atom, so a vacancy's is shared among its neighbours. The parts by angular momentum are those within its PAW sphere, which misses much of a diffuse orbital and can take in some of a neighbour's. Places are in Å from the defect's middle. They and the axes are in the Cartesian frame of the primitive cell below. A small v is a vacancy.", "notes": ["The quadrupole coupling of Al may be somewhat too small, through its PAW file."], "structure_in_HSE06": {"in_words": "One Ca lies on a 4-fold site of Al, with 5 N at 2.17 to 2.82 Å. One Zn lies on a 4-fold site of Al, with 4 N at 1.98 to 2.04 Å. Those two atoms are 3.00 Å apart.", "atoms_as_element_x_y_z_spin": ["Ca 0.80 0.43 1.19 0.09", "Zn -0.80 -0.43 -1.19 0.02", "N -2.43 0.55 -1.71 0.04", "N -0.77 -2.35 -1.72 0.04", "N 0.90 0.55 -1.62 0.01", "N -1.10 -0.61 0.82 0.73", "N 0.78 2.55 0.73 0.03", "N 2.69 -0.63 0.67 0.75", "N 0.78 0.47 3.45 0.01"]}, "spin_on_all_atoms_by_element": {"HSE06": {"Al": 0.0, "Ca": 0.09, "N": 1.9, "Zn": 0.02}, "DD-PBE0": {"Al": 0.0, "Ca": 0.09, "N": 1.89, "Zn": 0.02}, "r²SCAN": {"Al": 0.0, "Ca": 0.08, "N": 1.89, "Zn": 0.04}, "PBEsol": {"Al": 0.03, "Ca": 0.07, "N": 1.84, "Zn": 0.06}, "PBEsol on the mesh": {"Al": 0.04, "Ca": 0.07, "N": 1.84, "Zn": 0.05}}, "isotopes": {"⁴³Ca": {"I": "7/2", "γ/2π_MHz/T": -2.869, "Q_barn": -0.0408, "natural_abundance_percent": 0.135, "tests_on_radicals": {"with s-like spin": {"all_electron_a_in_HSE06_MHz": -299, "VASP's_error_percent": {"HSE06": 2, "r²SCAN": 3, "PBEsol": 3}}, "VASP's_error_in_b_in_HSE06_percent": -3}}, "⁶⁷Zn": {"I": "5/2", "γ/2π_MHz/T": 2.669, "Q_barn": 0.122, "natural_abundance_percent": 4.1, "tests_on_radicals": {"with s-like spin": {"all_electron_a_in_HSE06_MHz": 577, "VASP's_error_percent": {"HSE06": -2, "r²SCAN": -1, "PBEsol": 0}}, "VASP's_error_in_b_in_HSE06_percent": 3}}, "¹⁴N": {"I": "1", "γ/2π_MHz/T": 3.078, "Q_barn": 0.02044, "natural_abundance_percent": 99.632, "tests_on_radicals": {"with s-like spin": {"all_electron_a_in_HSE06_MHz": 127, "VASP's_error_percent": {"HSE06": 2, "r²SCAN": 13, "PBEsol": 5}}, "with pure p spin": {"all_electron_a_in_HSE06_MHz": 26.2, "VASP's_error_percent": {"HSE06": 6, "r²SCAN": 67, "PBEsol": 22}}, "VASP's_error_in_b_in_HSE06_percent": 3}}, "²⁷Al": {"I": "5/2", "γ/2π_MHz/T": 11.103, "Q_barn": 0.1466, "natural_abundance_percent": 100.0, "tests_on_radicals": {"with s-like spin": {"all_electron_a_in_HSE06_MHz": 640, "VASP's_error_percent": {"HSE06": -1, "r²SCAN": -5, "PBEsol": 0}}, "with pure p spin": {"all_electron_a_in_HSE06_MHz": -118, "VASP's_error_percent": {"HSE06": 4, "r²SCAN": 11, "PBEsol": -4}}, "VASP's_error_in_b_in_HSE06_percent": 0}}}, "about_the_shells": "No symmetry was imposed on the runs. The approximate point group has those of the crystal's operations that keep the nearby atoms within 0.07 Å (0.2 Å in a flexible network, if its bonds match), and the main spins and their couplings within 15%, in HSE06 or on a mesh if one was run. Spins and tensors are averaged over it, since the supercell and its k-point often have less symmetry than the defect. Where they split like nuclei by more than that, the group found is too low. A shell is the nuclei of one element that lie about as far from the defect's middle and whose principal values match within about 5% of the largest, by symmetry or by chance. Its values are their mean, and its place, neighbours and axis are those of one of them. Only the defect's own atoms, those with the most spin and the most strongly coupled are given, and none that lies nearly as close to the defect's image in the next cell. The values are for one frozen structure, whose spin can be gathered on fewer atoms than ESR finds. A real centre that hops or tunnels between like distortions shows their average, and one on another of the host's sites may differ.", "approximate_point_group": "C1", "shells": [{"nucleus": "⁴³Ca", "count": 1, "role": "the defect's own", "place_Å": "0.80 0.43 1.19", "from_the_nearest_atom_with_the_most_spin_Å": 2.23, "neighbours": "5 N at 2.17 to 2.82 Å", "spin_on_each_atom": {"HSE06": 0.086, "DD-PBE0": 0.085, "r²SCAN": 0.079, "PBEsol": 0.072, "PBEsol on the mesh": 0.073}, "spin_in_its_sphere_in_HSE06": {"s": 0.012, "p": 0.02, "d": 0.059}, "isotropic_a_MHz": {"HSE06": -18.1, "DD-PBE0": -17.7, "PBEsol": 3.57, "PBEsol on the mesh": 0.92}, "axial_b_MHz": {"HSE06": -3.45, "DD-PBE0": -3.45, "r²SCAN": -3.39, "PBEsol": -3.4, "PBEsol on the mesh": -2.92}, "principal_values_in_HSE06_MHz": [-25.0, -17.5, -11.8], "quadrupole_coupling_eQVzz/h_MHz": {"HSE06": -3.44, "DD-PBE0": -3.43, "r²SCAN": -3.03, "PBEsol": -2.67, "PBEsol on the mesh": -2.32}, "η_in_HSE06": 0.49}, {"nucleus": "⁶⁷Zn", "count": 1, "role": "the defect's own", "place_Å": "-0.80 -0.43 -1.19", "from_the_nearest_atom_with_the_most_spin_Å": 3.96, "neighbours": "4 N at 1.98 to 2.04 Å", "spin_on_each_atom": {"HSE06": 0.022, "DD-PBE0": 0.024, "r²SCAN": 0.037, "PBEsol": 0.055, "PBEsol on the mesh": 0.053}, "spin_in_its_sphere_in_HSE06": {"s": -0.007, "p": 0.003, "d": 0.029}, "isotropic_a_MHz": {"HSE06": -14.1, "DD-PBE0": -14.1, "r²SCAN": -15.2, "PBEsol": -9.97, "PBEsol on the mesh": -9.85}, "axial_b_MHz": {"HSE06": 2.01, "DD-PBE0": 2.04, "r²SCAN": 2.39, "PBEsol": 2.64, "PBEsol on the mesh": 2.53}, "principal_values_in_HSE06_MHz": [-16.7, -15.5, -10.1], "axis_of_b_in_HSE06": "-0.33 -0.20 0.92", "quadrupole_coupling_eQVzz/h_MHz": {"HSE06": 18.0, "DD-PBE0": 18.1, "r²SCAN": 18.0, "PBEsol": 17.2, "PBEsol on the mesh": 16.6}, "η_in_HSE06": 0.28}, {"nucleus": "¹⁴N", "count": 1, "role": "the one with the most spin in HSE06", "place_Å": "2.69 -0.63 0.67", "neighbours": "3 Al at 1.90 to 1.94 Å and 1 Ca at 2.23 Å", "spin_on_each_atom": {"HSE06": 0.751, "DD-PBE0": 0.748, "r²SCAN": 0.678, "PBEsol": 0.504, "PBEsol on the mesh": 0.518}, "spin_in_its_sphere_in_HSE06": {"s": 0.018, "p": 0.492}, "isotropic_a_MHz": {"HSE06": 11.4, "DD-PBE0": 11.1, "r²SCAN": 20.4, "PBEsol": 6.75, "PBEsol on the mesh": 6.9}, "core's_part_of_a_in_HSE06_MHz": -17.7, "axial_b_MHz": {"HSE06": 17.8, "DD-PBE0": 17.8, "r²SCAN": 16.4, "PBEsol": 11.7, "PBEsol on the mesh": 12.0}, "principal_values_in_HSE06_MHz": [47.0, -6.42, -6.39], "axis_of_b_in_HSE06": "0.83 -0.46 -0.31", "quadrupole_coupling_eQVzz/h_MHz": {"HSE06": 5.17, "DD-PBE0": 5.16, "r²SCAN": 4.53, "PBEsol": 2.95, "PBEsol on the mesh": 3.06}, "η_in_HSE06": 0.01}, {"nucleus": "¹⁴N", "count": 1, "place_Å": "-1.10 -0.61 0.82", "from_the_nearest_atom_with_the_most_spin_Å": 3.8, "neighbours": "2 Al at 1.86 Å, 1 Zn at 2.04 Å and 1 Ca at 2.20 Å", "spin_on_each_atom": {"HSE06": 0.729, "DD-PBE0": 0.725, "r²SCAN": 0.659, "PBEsol": 0.558, "PBEsol on the mesh": 0.561}, "spin_in_its_sphere_in_HSE06": {"s": 0.017, "p": 0.475}, "isotropic_a_MHz": {"HSE06": 10.8, "DD-PBE0": 10.5, "r²SCAN": 20.2, "PBEsol": 7.69, "PBEsol on the mesh": 7.6}, "core's_part_of_a_in_HSE06_MHz": -17.1, "axial_b_MHz": {"HSE06": 17.0, "DD-PBE0": 17.0, "r²SCAN": 15.6, "PBEsol": 11.4, "PBEsol on the mesh": 11.9}, "principal_values_in_HSE06_MHz": [44.9, -6.5, -5.98], "axis_of_b_in_HSE06": "0.69 0.38 0.61", "quadrupole_coupling_eQVzz/h_MHz": {"HSE06": 5.41, "DD-PBE0": 5.39, "r²SCAN": 4.84, "PBEsol": 3.58, "PBEsol on the mesh": 3.75}, "η_in_HSE06": 0.06}, {"nucleus": "²⁷Al", "count": 1, "place_Å": "2.37 -2.34 1.43", "from_the_nearest_atom_with_the_most_spin_Å": 1.9, "neighbours": "4 N at 1.86 to 1.90 Å", "spin_on_each_atom": {"HSE06": -0.004, "DD-PBE0": -0.004, "r²SCAN": -0.006, "PBEsol": -0.001, "PBEsol on the mesh": -0.001}, "spin_in_its_sphere_in_HSE06": {"s": -0.003, "p": -0.006, "d": 0.003}, "isotropic_a_MHz": {"HSE06": -13.8, "DD-PBE0": -13.7, "r²SCAN": -12.8, "PBEsol": -8.86, "PBEsol on the mesh": -8.86}, "axial_b_MHz": {"HSE06": 0.38, "DD-PBE0": 0.38, "r²SCAN": 0.25, "PBEsol": 0.22, "PBEsol on the mesh": 0.24}, "principal_values_in_HSE06_MHz": [-14.3, -14.0, -13.0], "axis_of_b_in_HSE06": "0.12 0.91 -0.40", "quadrupole_coupling_eQVzz/h_MHz": {"HSE06": 6.1, "DD-PBE0": 6.08, "r²SCAN": 5.33, "PBEsol": 4.5, "PBEsol on the mesh": 4.57}, "η_in_HSE06": 0.71}, {"nucleus": "²⁷Al", "count": 1, "place_Å": "-0.83 -2.34 1.44", "from_the_nearest_atom_with_the_most_spin_Å": 3.99, "neighbours": "4 N at 1.86 to 1.89 Å", "spin_on_each_atom": {"HSE06": -0.002, "DD-PBE0": -0.002, "r²SCAN": -0.003, "PBEsol": 0.002, "PBEsol on the mesh": 0.001}, "spin_in_its_sphere_in_HSE06": {"s": -0.003, "p": -0.006, "d": 0.004}, "isotropic_a_MHz": {"HSE06": -13.6, "DD-PBE0": -13.5, "r²SCAN": -12.9, "PBEsol": -9.85, "PBEsol on the mesh": -9.81}, "axial_b_MHz": {"HSE06": 0.33, "DD-PBE0": 0.33, "r²SCAN": 0.24, "PBEsol": 0.41, "PBEsol on the mesh": 0.35}, "principal_values_in_HSE06_MHz": [-14.1, -13.8, -12.9], "axis_of_b_in_HSE06": "-0.10 0.91 -0.39", "quadrupole_coupling_eQVzz/h_MHz": {"HSE06": -3.71, "DD-PBE0": -3.71, "r²SCAN": -3.42, "PBEsol": -3.36, "PBEsol on the mesh": -3.25}, "η_in_HSE06": 0.57}, {"nucleus": "²⁷Al", "count": 1, "place_Å": "4.00 0.52 1.44", "from_the_nearest_atom_with_the_most_spin_Å": 1.9, "neighbours": "4 N at 1.86 to 1.90 Å", "spin_on_each_atom": {"HSE06": -0.004, "DD-PBE0": -0.004, "r²SCAN": -0.005, "PBEsol": -0.002, "PBEsol on the mesh": -0.001}, "spin_in_its_sphere_in_HSE06": {"s": -0.003, "p": -0.006, "d": 0.003}, "isotropic_a_MHz": {"HSE06": -13.4, "DD-PBE0": -13.3, "r²SCAN": -12.4, "PBEsol": -8.51, "PBEsol on the mesh": -9.3}, "axial_b_MHz": {"HSE06": 0.48, "DD-PBE0": 0.48, "r²SCAN": 0.33, "PBEsol": 0.24, "PBEsol on the mesh": 0.28}, "principal_values_in_HSE06_MHz": [-14.0, -13.7, -12.4], "axis_of_b_in_HSE06": "0.72 0.58 0.38", "quadrupole_coupling_eQVzz/h_MHz": {"HSE06": 6.26, "DD-PBE0": 6.25, "r²SCAN": 5.48, "PBEsol": 4.66, "PBEsol on the mesh": 4.78}, "η_in_HSE06": 0.57}, {"nucleus": "²⁷Al", "count": 1, "place_Å": "-2.44 0.52 1.44", "from_the_nearest_atom_with_the_most_spin_Å": 5.32, "neighbours": "4 N at 1.86 to 1.88 Å", "spin_on_each_atom": {"HSE06": -0.001, "DD-PBE0": -0.001, "r²SCAN": -0.003, "PBEsol": 0.001, "PBEsol on the mesh": 0.002}, "spin_in_its_sphere_in_HSE06": {"s": -0.003, "p": -0.006, "d": 0.004}, "isotropic_a_MHz": {"HSE06": -12.4, "DD-PBE0": -12.3, "r²SCAN": -11.8, "PBEsol": -9.92, "PBEsol on the mesh": -10.2}, "axial_b_MHz": {"HSE06": 0.38, "DD-PBE0": 0.38, "r²SCAN": 0.25, "PBEsol": 0.37, "PBEsol on the mesh": 0.42}, "principal_values_in_HSE06_MHz": [-12.9, -12.8, -11.7], "axis_of_b_in_HSE06": "0.72 -0.59 -0.36", "quadrupole_coupling_eQVzz/h_MHz": {"HSE06": -3.69, "DD-PBE0": -3.69, "r²SCAN": -3.48, "PBEsol": -3.53, "PBEsol on the mesh": -3.58}, "η_in_HSE06": 0.82}], "agreement_between_methods": {"about": "Each is against HSE06. The overlap is 1 − Σ|s − s′|/Σ(|s| + |s′|) over all atoms, and is 1 where their spins are the same. The counts and the mean are over the shells above that have a principal value of 5 MHz or more in HSE06, and the mean is of the changes' sizes, in the principal value whose axis lies nearest to that of HSE06's largest. DD-PBE0 has nearly HSE06's share of exact exchange in this host, so their agreement is little test.", "DD-PBE0": {"overlap_of_the_atoms'_spins": 1.0, "shells_with_the_same_sign_of_a": "8 of 8", "same_strongest_shell": true, "mean_change_in_the_largest_principal_value_percent": 1}, "r²SCAN": {"overlap_of_the_atoms'_spins": 0.92, "shells_with_the_same_sign_of_a": "8 of 8", "same_strongest_shell": true, "mean_change_in_the_largest_principal_value_percent": 13}, "PBEsol": {"overlap_of_the_atoms'_spins": 0.79, "shells_with_the_same_sign_of_a": "7 of 8", "same_strongest_shell": false, "mean_change_in_the_largest_principal_value_percent": 37}}, "host_crystal": {"space_group": "P6_3mc", "primitive_cell_Å": ["3.1071 0.0000 0.0000", "-1.5536 2.6908 0.0000", "0.0000 0.0000 4.9789"], "supercell_matrix": [[-4, 0, 0], [1, -2, 2], [2, 5, 0]], "nearest_image_Å": 12.4}, "run_times": ["a rough start in PBEsol or PBEsol+U, an HSE06 relaxation, and the couplings in HSE06 and then in the three other methods, and in PBEsol on a mesh, in VASP (160 atoms): 4,721 s on 16 vCPUs (AMD EPYC)."]}